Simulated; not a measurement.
{"material": "LaAlO₃/BiAlO₃ on LaAlO₃(001)", "family": "junctions of perovskite oxides", "design": {"substrate": "LaAlO3", "face": "001", "first": "LaAlO3", "second": "BiAlO3"}, "junction": "LaAlO₃/BiAlO₃ on LaAlO₃(001)", "structure": "perovskite", "substrate": "LaAlO₃", "face": "(001)", "method": {"program": "dft", "version": "0.2.0 for most permittivities and relaxations of superlattices", "settings": "PAW at 520 eV. Each layer is relaxed in r²SCAN as a strained bulk crystal. Its band edges are those of a dielectric-dependent hybrid, which is PBE0 with its share of exact exchange set once to the inverse of the layer's electronic permittivity in r²SCAN. r²SCAN adds the shifts from a finer k-mesh and from spin–orbit coupling. The potentials at the atoms of an r²SCAN superlattice line up the two layers, whose middles are held while the interfaces relax, and the barriers are the mean of its two interfaces'."}, "check_against_measurements": {"summary": "The barrier for holes was compared with five measured junctions (Schafranek et al., 2011; Treske et al., 2015; Baniecki et al., 2017; Kim et al., 2019; Hoffmann et al., 2026), which are too few for a verdict. Two of the five are photoemission values that their authors think 0.3 and 0.4 eV too small, and two more junctions were left out since laboratories disagree. Its mean error was 0.58 eV in a value, more than the measured values' mean size of 0.34 eV, and 0.43 eV in a change between two junctions, which beats predicting no change (0.73 eV) only through one of the five. Two barriers calculated as 1.1 eV were measured as 0.16 and 0.30 eV, and one calculated as −0.54 eV as 0.15 eV. HSE06, which hadn't been chosen beforehand, did better on the same five, with 0.37 eV in a value and 0.16 eV in a change. The barrier for electrons did worse than predicting no change, with a mean error of 1.2 eV on six junctions, whose values were derived from valence offsets and gaps, or from tunnelling fits that their authors call underestimates (Kim et al., 2017 and 2019; Cho et al., 2021). Alloys and the gaps are unchecked.", "properties": {"barrier for holes": {"bar": "missed, with too few cases, an error in a change of 0.43 eV, against a bar of 0.35 and 0.73 for predicting no change, and an error in a value of 0.58 eV, against a bar of 0.17", "least_change_taken_as_resolved": "0.75 eV"}}, "failed": {"barrier for electrons": "an error in a change of 0.83 eV, against a bar of 0.13 and 0.27 for predicting no change"}}, "warnings": "An alloy is one small ordered cell, the interfaces are undoped, and the atoms don't vibrate. Whether a layer could be grown, or would relax its strain, separate or take another structure, is untested. Each bulk layer keeps a centre of inversion, so a ferroelectric is calculated unpolarised. The superlattice's free planes can polarise. In five junctions with a titanate, barring their moves in the plane changed the r²SCAN line-up by up to 0.05 eV. Relaxed in the DFT code's r²SCAN, eleven alloys' lattice constants lay from 0.1% below to 0.8% above the interpolated ones, so an alloy's strains can be out by that much. Two B cations in equal amounts are in rock-salt order, whose gap may be far from a random alloy's. The layers share an AO plane at one interface and a BO₂ plane at the other, and the barriers are the mean of the two. Those planes leave no charge even where the cations' valences differ, so any electron gas is left out.", "definitions": "The barrier for electrons is the second layer's conduction edge less the first's, and that for holes is the first's valence edge less the second's. Of the four methods, the last is the result, and the only one that the check against measurements speaks of. The substrate only sets the lattice in the plane. Strain is positive under tension, against a lattice that in an alloy is interpolated linearly between calculated ones.", "barriers_from_the_first_layer_into_the_second_eV": {"r²SCAN": {"electrons": -0.933, "holes": -0.537}, "HSE06": {"electrons": -1.04, "holes": -0.733}, "dielectric-dependent hybrid": {"electrons": -1.186, "holes": -1.038}, "that hybrid with spin–orbit coupling": {"electrons": -1.765, "holes": -0.998}}, "calculated_alignment": "straddling (type I)", "layers": [{"material": "LaAlO₃", "is_an_ordered_model_of_an_alloy": false, "strains_along_the_cell_vectors_in_the_plane_percent": [0.0, 0.0], "principal_strains_in_the_plane_percent": [-0.0, -0.0], "strain_along_the_growth_percent": -0.12, "mean_bonds_A": {"Al–O": 1.902}, "mean_B_O_B_angles_degrees": {"in the plane": 171.7, "across the plane": 168.6}, "electronic_permittivity_r2scan": 4.4, "share_of_exact_exchange": 0.227, "orbitals_of_the_edges_r2scan": {"valence": {"O 2p": 0.941, "La 5d": 0.051}, "conduction": {"O 2s": 0.064, "O 2p": 0.017, "La 5d": 0.891, "La 4f": 0.027}}, "gap_eV": {"r²SCAN": 4.238, "HSE06": 5.136, "dielectric-dependent hybrid": 5.679, "that hybrid with spin–orbit coupling": 5.68}, "structure_before_relaxing_A": {"symbols": ["O", "O", "O", "O", "O", "O", "O", "O", "O", "O", "O", "O", "Al", "Al", "Al", "Al", "La", "La", "La", "La"], "cell": [[5.363, 0.0, 0.0], [0.0, 5.363, 0.0], [0.0, 0.0, 7.584]], "positions": [[1.206675, 1.474825, -0.189611], [3.888175, 1.206675, 0.189611], [1.474825, 4.156325, -0.189611], [4.156325, 3.888175, 0.189611], [0.268135, 0.0, 1.896], [2.413365, 2.6815, 1.896], [1.206675, 1.474825, 3.981611], [3.888175, 1.206675, 3.602389], [1.474825, 4.156325, 3.981611], [4.156325, 3.888175, 3.602389], [-0.268135, 0.0, 5.688], [2.949635, 2.6815, 5.688], [0.0, 0.0, 0.0], [2.6815, 2.6815, 0.0], [0.0, 0.0, 3.792], [2.6815, 2.6815, 3.792], [2.6815, 0.0, 1.896], [0.0, 2.6815, 1.896], [2.6815, 0.0, 5.688], [0.0, 2.6815, 5.688]]}, "structure_after_relaxing_A": {"symbols": ["O", "O", "O", "O", "O", "O", "O", "O", "O", "O", "O", "O", "Al", "Al", "Al", "Al", "La", "La", "La", "La"], "cell": [[5.363, 0.0, 0.0], [0.0, 5.363, 0.0], [0.0, 0.0, 7.57505]], "positions": [[1.338779, 1.342792, 7.438268], [4.020279, 1.338708, 0.136782], [1.342721, 4.024292, 7.438268], [4.024221, 4.020208, 0.136782], [0.189403, 0.000193, 1.893763], [2.492097, 2.681693, 1.893763], [1.338779, 1.342792, 3.924307], [4.020279, 1.338708, 3.650743], [1.342721, 4.024292, 3.924307], [4.024221, 4.020208, 3.650743], [5.173597, -0.000193, 5.681288], [2.870903, 2.681307, 5.681288], [0.0, -0.0, 0.0], [2.6815, 2.6815, 0.0], [0.0, -0.0, 3.787525], [2.6815, 2.6815, 3.787525], [2.685952, -0.001027, 1.893763], [-0.004452, 2.680473, 1.893763], [2.677048, 0.001027, 5.681288], [0.004452, 2.682527, 5.681288]]}}, {"material": "BiAlO₃", "is_an_ordered_model_of_an_alloy": false, "strains_along_the_cell_vectors_in_the_plane_percent": [0.24, 0.24], "principal_strains_in_the_plane_percent": [0.24, 0.24], "strain_along_the_growth_percent": -0.41, "mean_bonds_A": {"Al–O": 1.923}, "mean_B_O_B_angles_degrees": {"in the plane": 159.7, "across the plane": 158.9}, "electronic_permittivity_r2scan": 6.09, "share_of_exact_exchange": 0.164, "orbitals_of_the_edges_r2scan": {"valence": {"O 2s": 0.009, "O 2p": 0.84, "Bi 6s": 0.129, "Bi 6p": 0.014}, "conduction": {"O 2s": 0.128, "O 2p": 0.139, "Al 3s": 0.008, "Bi 6p": 0.726}}, "gap_eV": {"r²SCAN": 2.769, "HSE06": 3.363, "dielectric-dependent hybrid": 3.454, "that hybrid with spin–orbit coupling": 2.917}, "structure_before_relaxing_A": {"symbols": ["O", "O", "O", "O", "O", "O", "O", "O", "O", "O", "O", "O", "Al", "Al", "Al", "Al", "Bi", "Bi", "Bi", "Bi"], "cell": [[5.363, 0.0, 0.0], [0.0, 5.363, 0.0], [0.0, 0.0, 7.553992]], "positions": [[1.206675, 1.474825, -0.188876], [3.888175, 1.206675, 0.188876], [1.474825, 4.156325, -0.188876], [4.156325, 3.888175, 0.188876], [0.268113, 0.0, 1.888498], [2.413387, 2.6815, 1.888498], [1.206675, 1.474825, 3.965872], [3.888175, 1.206675, 3.58812], [1.474825, 4.156325, 3.965872], [4.156325, 3.888175, 3.58812], [-0.268113, 0.0, 5.665494], [2.949613, 2.6815, 5.665494], [0.0, 0.0, 0.0], [2.6815, 2.6815, 0.0], [0.0, 0.0, 3.776996], [2.6815, 2.6815, 3.776996], [2.6815, 0.0, 1.888498], [0.0, 2.6815, 1.888498], [2.6815, 0.0, 5.665494], [0.0, 2.6815, 5.665494]]}, "structure_after_relaxing_A": {"symbols": ["O", "O", "O", "O", "O", "O", "O", "O", "O", "O", "O", "O", "Al", "Al", "Al", "Al", "Bi", "Bi", "Bi", "Bi"], "cell": [[5.363, 0.0, 0.0], [0.0, 5.363, 0.0], [0.0, 0.0, 7.534096]], "positions": [[1.180962, 1.498848, 7.279362], [3.862462, 1.182652, 0.254734], [1.500538, 4.180348, 7.279362], [4.182038, 3.864152, 0.254734], [0.34166, 0.080143, 1.883524], [2.33984, 2.761643, 1.883524], [1.180962, 1.498848, 4.021782], [3.862462, 1.182652, 3.512314], [1.500538, 4.180348, 4.021782], [4.182038, 3.864152, 3.512314], [5.02134, -0.080143, 5.650572], [3.02316, 2.601357, 5.650572], [0.0, -0.0, -0.0], [2.6815, 2.6815, -0.0], [0.0, -0.0, 3.767048], [2.6815, 2.6815, 3.767048], [2.715168, -0.199591, 1.883524], [-0.033668, 2.481909, 1.883524], [2.647832, 0.199591, 5.650572], [0.033668, 2.881091, 5.650572]]}}], "superlattice": {"thicknesses_A": {"BiAlO₃": 20.7, "LaAlO₃": 24.6}, "atoms_held": [1, 3, 6, 8, 11, 14, 17, 20, 23, 26, 29, 31, 34, 36, 39, 42, 45, 48, 51, 53, 56, 59, 63, 66, 70, 73, 76, 79, 82, 85, 89, 92, 95, 98, 102, 105, 108, 111, 115, 118], "structure_before_relaxing_A": {"symbols": ["O", "O", "O", "O", "O", "O", "O", "O", "O", "O", "O", "O", "O", "O", "O", "O", "O", "O", "O", "O", "O", "O", "O", "O", "O", "O", "O", "O", "O", "O", "O", "O", "O", "Al", "Al", "Al", "Al", "Al", "Al", "Al", "Al", "Al", "Al", "Al", "Bi", "Bi", "Bi", "Bi", "Bi", "Bi", "Bi", "Bi", "Bi", "Bi", "Bi", "O", "O", "O", "O", "O", "O", "O", "O", "O", "O", "O", "O", "O", "O", "O", "O", "O", "O", "O", "O", "O", "O", "O", "O", "O", "O", "O", "O", "O", "O", "O", "O", "O", "O", "O", "O", "O", "O", "O", "Al", "Al", "Al", "Al", "Al", "Al", "Al", "Al", "Al", "Al", "Al", "Al", "Al", "La", "La", "La", "La", "La", "La", "La", "La", "La", "La", "La", "La", "La"], "cell": [[5.363, 0.0, 0.0], [0.0, 5.363, 0.0], [0.0, 0.0, 45.337676]], "positions": [[1.180962, 1.498848, 45.082942], [1.180962, 1.498848, 7.279362], [1.180962, 1.498848, 14.813458], [3.862462, 1.182652, 7.78883], [3.862462, 1.182652, 15.322926], [1.500538, 4.180348, 45.082942], [1.500538, 4.180348, 7.279362], [1.500538, 4.180348, 14.813458], [4.182038, 3.864152, 7.78883], [4.182038, 3.864152, 15.322926], [0.34166, 0.080143, 1.883524], [0.34166, 0.080143, 9.41762], [0.34166, 0.080143, 16.951716], [2.33984, 2.761643, 1.883524], [2.33984, 2.761643, 9.41762], [2.33984, 2.761643, 16.951716], [1.180962, 1.498848, 4.021782], [1.180962, 1.498848, 11.555878], [1.180962, 1.498848, 19.089974], [3.862462, 1.182652, 3.512314], [3.862462, 1.182652, 11.04641], [3.862462, 1.182652, 18.580506], [1.500538, 4.180348, 4.021782], [1.500538, 4.180348, 11.555878], [1.500538, 4.180348, 19.089974], [4.182038, 3.864152, 3.512314], [4.182038, 3.864152, 11.04641], [4.182038, 3.864152, 18.580506], [5.02134, 5.282857, 5.650572], [5.02134, 5.282857, 13.184668], [3.02316, 2.601357, 5.650572], [3.02316, 2.601357, 13.184668], [3.02316, 2.601357, 20.718764], [0.0, 0.0, -0.0], [0.0, 0.0, 7.534096], [0.0, 0.0, 15.068192], [2.6815, 2.6815, 7.534096], [2.6815, 2.6815, 15.068192], [0.0, 0.0, 3.767048], [0.0, 0.0, 11.301144], [0.0, 0.0, 18.83524], [2.6815, 2.6815, 3.767048], [2.6815, 2.6815, 11.301144], [2.6815, 2.6815, 18.83524], [2.715168, 5.163409, 1.883524], [2.715168, 5.163409, 9.41762], [2.715168, 5.163409, 16.951716], [5.329332, 2.481909, 1.883524], [5.329332, 2.481909, 9.41762], [5.329332, 2.481909, 16.951716], [2.647832, 0.199591, 5.650572], [2.647832, 0.199591, 13.184668], [0.033668, 2.881091, 5.650572], [0.033668, 2.881091, 13.184668], [0.033668, 2.881091, 20.718764], [1.338779, 1.342792, 22.475744], [1.338779, 1.342792, 30.050794], [1.338779, 1.342792, 37.625844], [4.020279, 1.338708, 22.749308], [4.020279, 1.338708, 30.324358], [4.020279, 1.338708, 37.899408], [4.020279, 1.338708, 0.136782], [1.342721, 4.024292, 22.475744], [1.342721, 4.024292, 30.050794], [1.342721, 4.024292, 37.625844], [4.024221, 4.020208, 22.749308], [4.024221, 4.020208, 30.324358], [4.024221, 4.020208, 37.899408], [4.024221, 4.020208, 0.136782], [0.189403, 0.000193, 24.506289], [0.189403, 0.000193, 32.081339], [0.189403, 0.000193, 39.656389], [2.492097, 2.681693, 24.506289], [2.492097, 2.681693, 32.081339], [2.492097, 2.681693, 39.656389], [1.338779, 1.342792, 26.536833], [1.338779, 1.342792, 34.111883], [1.338779, 1.342792, 41.686933], [4.020279, 1.338708, 26.263269], [4.020279, 1.338708, 33.838319], [4.020279, 1.338708, 41.413369], [1.342721, 4.024292, 26.536833], [1.342721, 4.024292, 34.111883], [1.342721, 4.024292, 41.686933], [4.024221, 4.020208, 26.263269], [4.024221, 4.020208, 33.838319], [4.024221, 4.020208, 41.413369], [5.173597, 5.362807, 20.718764], [5.173597, 5.362807, 28.293814], [5.173597, 5.362807, 35.868864], [5.173597, 5.362807, 43.443914], [2.870903, 2.681307, 28.293814], [2.870903, 2.681307, 35.868864], [2.870903, 2.681307, 43.443914], [0.0, 0.0, 22.612526], [0.0, 0.0, 30.187576], [0.0, 0.0, 37.762626], [2.6815, 2.6815, 22.612526], [2.6815, 2.6815, 30.187576], [2.6815, 2.6815, 37.762626], [2.6815, 2.6815, -0.0], [0.0, 0.0, 26.400051], [0.0, 0.0, 33.975101], [0.0, 0.0, 41.550151], [2.6815, 2.6815, 26.400051], [2.6815, 2.6815, 33.975101], [2.6815, 2.6815, 41.550151], [2.685952, 5.361973, 24.506289], [2.685952, 5.361973, 32.081339], [2.685952, 5.361973, 39.656389], [5.358548, 2.680473, 24.506289], [5.358548, 2.680473, 32.081339], [5.358548, 2.680473, 39.656389], [2.677048, 0.001027, 20.718764], [2.677048, 0.001027, 28.293814], [2.677048, 0.001027, 35.868864], [2.677048, 0.001027, 43.443914], [0.004452, 2.682527, 28.293814], [0.004452, 2.682527, 35.868864], [0.004452, 2.682527, 43.443914]]}, "structure_after_relaxing_A": {"symbols": ["O", "O", "O", "O", "O", "O", "O", "O", "O", "O", "O", "O", "O", "O", "O", "O", "O", "O", "O", "O", "O", "O", "O", "O", "O", "O", "O", "O", "O", "O", "O", "O", "O", "Al", "Al", "Al", "Al", "Al", "Al", "Al", "Al", "Al", "Al", "Al", "Bi", "Bi", "Bi", "Bi", "Bi", "Bi", "Bi", "Bi", "Bi", "Bi", "Bi", "O", "O", "O", "O", "O", "O", "O", "O", "O", "O", "O", "O", "O", "O", "O", "O", "O", "O", "O", "O", "O", "O", "O", "O", "O", "O", "O", "O", "O", "O", "O", "O", "O", "O", "O", "O", "O", "O", "O", "Al", "Al", "Al", "Al", "Al", "Al", "Al", "Al", "Al", "Al", "Al", "Al", "Al", "La", "La", "La", "La", "La", "La", "La", "La", "La", "La", "La", "La", "La"], "cell": [[5.363, 0.0, 0.0], [0.0, 5.363, 0.0], [0.0, 0.0, 45.337676]], "positions": [[1.27258, 1.404443, 45.14207], [1.180962, 1.498848, 7.279362], [1.165503, 1.510221, 14.81918], [3.862462, 1.182652, 7.78883], [3.843858, 1.166772, 15.307739], [1.408617, 4.085813, 45.141991], [1.500538, 4.180348, 7.279362], [1.50408, 4.188756, 14.822998], [4.182038, 3.864152, 7.78883], [4.171893, 3.868275, 15.325185], [0.305212, 0.096834, 1.898079], [0.34166, 0.080143, 9.41762], [0.316273, 0.094762, 16.940879], [2.376438, 2.778286, 1.898038], [2.33984, 2.761643, 9.41762], [2.348481, 2.741381, 16.943158], [1.181147, 1.506872, 4.011581], [1.180962, 1.498848, 11.555878], [1.181566, 1.476703, 19.047465], [3.889201, 1.211242, 3.521919], [3.862462, 1.182652, 11.04641], [3.869404, 1.177766, 18.616077], [1.500376, 4.188314, 4.011578], [1.500538, 4.180348, 11.555878], [1.448358, 4.127409, 19.05173], [4.155321, 3.892845, 3.521761], [4.182038, 3.864152, 11.04641], [4.146194, 3.877926, 18.624875], [5.025499, 5.28792, 5.656097], [5.02134, 5.282857, 13.184668], [3.018985, 2.606274, 5.656078], [3.02316, 2.601357, 13.184668], [2.960117, 2.673807, 20.711366], [0.020884, -0.029953, 0.002605], [0.0, 0.0, 7.534096], [-0.006633, -0.003006, 15.063569], [2.6815, 2.6815, 7.534096], [2.688218, 2.676929, 15.066596], [-0.009377, -0.006706, 3.774572], [0.0, 0.0, 11.301144], [0.009433, -0.009154, 18.824581], [2.691068, 2.67477, 3.774539], [2.6815, 2.6815, 11.301144], [2.663684, 2.651501, 18.83334], [2.715225, 5.084505, 1.878335], [2.715168, 5.163409, 9.41762], [2.744963, 5.148234, 16.927123], [5.329663, 2.403076, 1.878288], [5.329332, 2.481909, 9.41762], [5.378464, 2.449068, 16.986809], [2.6509, 0.179161, 5.647194], [2.647832, 0.199591, 13.184668], [0.031018, 2.86056, 5.647314], [0.033668, 2.881091, 13.184668], [-0.00271, 2.88197, 20.71123], [1.383499, 1.29185, 22.468605], [1.338779, 1.342792, 30.050794], [1.331187, 1.349461, 37.623041], [4.046224, 1.362947, 22.786243], [4.020279, 1.338708, 30.324358], [4.013412, 1.331358, 37.901431], [3.980821, 1.295429, 0.18823], [1.293449, 3.972983, 22.440975], [1.342721, 4.024292, 30.050794], [1.350049, 4.030978, 37.623007], [3.974973, 4.063819, 22.782364], [4.024221, 4.020208, 30.324358], [4.030778, 4.012874, 37.901392], [4.063482, 3.977051, 0.188113], [0.208369, -0.007616, 24.506343], [0.189403, 0.000193, 32.081339], [0.197101, -0.003947, 39.657184], [2.472708, 2.690829, 24.505143], [2.492097, 2.681693, 32.081339], [2.483936, 2.677661, 39.657159], [1.326901, 1.358341, 26.542091], [1.338779, 1.342792, 34.111883], [1.358781, 1.318124, 41.698095], [4.009345, 1.330255, 26.254842], [4.020279, 1.338708, 33.838319], [4.043755, 1.358507, 41.400837], [1.357484, 4.041433, 26.549559], [1.342721, 4.024292, 34.111883], [1.322054, 3.999618, 41.698179], [4.038318, 4.010339, 26.262092], [4.024221, 4.020208, 33.838319], [4.000034, 4.040072, 41.401021], [5.120939, 5.25, 20.713724], [5.169649, 5.36638, 28.294231], [5.173597, 5.362807, 35.868864], [5.140677, 5.348826, 43.449628], [2.875337, 2.679995, 28.294052], [2.870903, 2.681307, 35.868864], [2.903436, 2.66717, 43.449629], [-0.011678, 0.025213, 22.620052], [0.0, 0.0, 30.187576], [0.001101, -0.000536, 37.762605], [2.689262, 2.677343, 22.609689], [2.6815, 2.6815, 30.187576], [2.680145, 2.680974, 37.762611], [2.660515, 2.651452, 0.002587], [0.003313, 0.001642, 26.401723], [0.0, 0.0, 33.975101], [-0.003827, -0.003008, 41.550998], [2.679234, 2.685599, 26.400539], [2.6815, 2.6815, 33.975101], [2.684738, 2.678471, 41.550941], [2.688018, 5.37093, 24.524264], [2.685952, 5.361973, 32.081339], [2.686335, 5.363474, 39.65463], [5.355736, 2.688459, 24.495591], [5.358548, 2.680473, 32.081339], [5.357691, 2.681972, 39.654779], [2.66505, 0.053275, 20.745443], [2.677619, 0.003903, 28.298264], [2.677048, 0.001027, 35.868864], [2.675694, 0.00193, 43.440647], [0.004576, 2.684901, 28.292821], [0.004452, 2.682527, 35.868864], [0.005323, 2.68347, 43.440822]]}}, "run_times": ["r²SCAN relaxation of a strained layer in the DFT code, 4 runs (20 atoms): 16 to 70 s each on 16 vCPUs (AMD EPYC, Intel Xeon).", "r²SCAN bands and permittivity of a strained layer in the DFT code, 2 runs (20 atoms): 56 to 68 s each on 16 vCPUs (AMD EPYC).", "r²SCAN, HSE06, dielectric-dependent hybrid and spin–orbit levels of a strained layer in the DFT code, 2 runs (20 atoms): 105 to 117 s each on 16 vCPUs (AMD EPYC, Intel Xeon).", "r²SCAN relaxation of the superlattice (120 atoms): 225 s on 16 vCPUs (Intel Xeon)."]}